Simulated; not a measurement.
{"reaction": "WBr → W + Br", "what": "Loss of Br from tungsten monobromide as a radical, in the gas", "about": "Each species is calculated as one uncharged molecule in vacuum, in its lowest form found, whatever its form in a real solid, liquid or vapour. Molecules are chosen to fill series, and some have never been made.", "series": ["Loss of Br from MBr as a radical, in the gas", "Loss of X from WX as a radical, in the gas", "Loss of Br from WBrₙ as a radical, in the gas"], "method": {"program": "The DFT code, in Gaussian basis sets, with all electrons and scalar relativity (X2C).", "structures": "Shapes, conformers and spins were searched with the learned potential OrbMol-v2. The lowest few of each spin were then relaxed in PBE0-D3(BJ), which also gave the harmonic vibrations. That used x2c-TZVPPall on C and H, and the energies' basis on other atoms.", "energies": "Single points on those structures, each with a search for lower electronic states, in x2c-TZVPPall (quadruple zeta from K on) with added diffuse functions, and with no counterpoise correction. Open shells are unrestricted, and so is a singlet where that lowers it. Each species has the spin that is lowest in ωB97M-V, which is the main method. ωB97M(2) is a double hybrid. Its second-order term can fail badly for a partly filled d shell, above all in the first row.", "CCSD(T)": "On restricted Hartree–Fock orbitals, in x2c-TZVPPall, plus MP2's change on going to x2c-QZVPPall with added diffuse functions. Hf to Hg instead have cc-pwCVTZ-PP and cc-pwCVQZ-PP, with core potentials. The valence is correlated, with any shells just under it, and the rest is frozen. It isn't extrapolated to a complete basis.", "thermal_terms": "An ideal gas at 1 bar, of rigid rotors with PBE0-D3(BJ)'s unscaled harmonic vibrations. The entropy of modes under about 100 cm⁻¹ is damped by Grimme's formula. Only one conformer counts, so entropies and free energies of floppy molecules are rough. All the methods share these terms, and the spin–orbit shift.", "charges_and_bond_orders": "Intrinsic charges and spin populations come from the DFT code's own form of intrinsic atomic orbitals, and bond orders are Wiberg–Mayer indices in similar orbitals.", "spin_orbit_coupling": "Its shift is that of self-consistent two-component PBE0, in a triple-zeta basis with spin–orbit core potentials on heavy atoms. A light degenerate radical has its first-order lowering instead, and a free F, Cl or Br atom has its hydride's shift plus that lowering (an atom's from the DFT code's built-in PBE atom)."}, "check_against_measurements": "On 30 measured transition metals' bond enthalpies (nearly all to F, Cl or methyl, and none of them to Zr or Hf), ωB97M-V is off by a mean of 18 kJ/mol (4.8%), and passes the marks that were set beforehand. Its changes between like molecules are 23% off, and 47 of the 49 clear ones have the right sign. The other methods' mean errors are PBE0-D3(BJ) 3.7%, r²SCAN-D4 6.2%, ωB97M(2) 5.3%, CCSD(T) 3.8% on 25. CCSD(T)'s leaves out 1 case with a free Cu atom or opposed spins, withheld by a rule made after this check showed that such values can be far off.", "check_of_the_search": "Of 139 random reactions that were searched again, with 2.5 times the effort and other random starts, 0 of 263 species and 2 of 32 saddles came out over 4 kJ/mol lower. The largest fall in a barrier was 41 kJ/mol (13%). The reaction enthalpies moved by a mean of 0.1 kJ/mol (0.04%). That leaves out 1 whose repeat hadn't ended.", "doubts": ["Some of these results are doubtful; see the notes after them."], "products_less_reactants": {"enthalpy_at_298_K_kJ_per_mol": {"ωB97M-V": 342.3, "PBE0-D3(BJ)": 343.1, "r²SCAN-D4": 348.2, "ωB97M(2)": 357.6, "CCSD(T)": 342.6}, "agreement": "The 5 values agree on its sign. They span 15 kJ/mol, or 4% of ωB97M-V's.", "its_parts_kJ_per_mol": {"ωB97M-V electronic energy": 352.4, "spin–orbit shift": -11.1, "PBE0-D3(BJ) zero-point energy": -1.5, "heating to 298 K": 2.5}, "PBE0-D3(BJ)_entropy_at_298_K_J_per_mol_K": 88, "ωB97M-V_Gibbs_energy_at_1_bar_kJ_per_mol": {"298 K": 316, "500 K": 298, "700 K": 280}, "D3(BJ)_dispersion's_part_of_PBE0's_value_kJ_per_mol": 3.8}, "the_broken_bond_in_PBE0-D3(BJ)": {"ligand": "Br", "distances_Å": {"W–Br": 2.409}, "bond_order": 1.02, "relaxed_force_constant_N_per_m": 219, "ligand's_intrinsic_charge_e": -0.39, "ligand's_Bader_charge_e": -0.54, "electronic_energy_to_part_the_unrelaxed_fragments_kJ_per_mol": 352, "their_relaxation_afterwards_kJ_per_mol": {"the rest": 0, "the ligand": 0}}, "ceilings_on_the_rate": {"method": "A rough ceiling, as no path was searched: the equilibrium constant, times the rate at which the two products would rejoin if every collision of hard spheres 5 Å across did so, and at most kT/h. A barrier to rejoining, a change of spin or the need to line up makes the real rate lower, perhaps by powers of ten. It's the forward rate alone, in the high-pressure limit, so a small molecule at a reactor's pressure can be far slower, and a surface far faster. The rates aren't checked against measurements, and an error of 10 kJ/mol changes one 8-fold at 300 °C. The methods share their entropies, whose error can be tenfold too, and isn't in the spread.", "200 °C": {"log10_of_the_rate_per_s": {"ωB97M-V": -23.5, "PBE0-D3(BJ)": -23.6, "r²SCAN-D4": -24.1, "ωB97M(2)": -25.2, "CCSD(T)": -23.5}, "spread_across_methods_in_powers_of_ten": 1.7, "in_ωB97M-V": {"set_by": "the products' parting", "ΔH_kJ_per_mol": 343, "log10_of_the_prefactor_of_exp(−ΔH/RT)_per_s": 14.4}}, "300 °C": {"log10_of_the_rate_per_s": {"ωB97M-V": -16.9, "PBE0-D3(BJ)": -17.0, "r²SCAN-D4": -17.5, "ωB97M(2)": -18.3, "CCSD(T)": -16.9}, "spread_across_methods_in_powers_of_ten": 1.4, "in_ωB97M-V": {"set_by": "the products' parting", "ΔH_kJ_per_mol": 344, "log10_of_the_prefactor_of_exp(−ΔH/RT)_per_s": 14.4}}, "400 °C": {"log10_of_the_rate_per_s": {"ωB97M-V": -12.3, "PBE0-D3(BJ)": -12.4, "r²SCAN-D4": -12.7, "ωB97M(2)": -13.5, "CCSD(T)": -12.3}, "spread_across_methods_in_powers_of_ten": 1.2, "in_ωB97M-V": {"set_by": "the products' parting", "ΔH_kJ_per_mol": 344, "log10_of_the_prefactor_of_exp(−ΔH/RT)_per_s": 14.4}}}, "species": [{"species": "WBr", "name": "tungsten monobromide", "formula": "BrW", "spin": "sextet", "⟨S²⟩_in_ωB97M-V": 8.761, "spins_tried": ["doublet", "quartet", "sextet"], "electronic_energies_of_other_low_spins_over_this_one_kJ_per_mol": {"broken-symmetry quartet (a mixture of spins, with ⟨S²⟩ = 4.22 in ωB97M-V)": {"ωB97M-V": 61.4, "PBE0-D3(BJ)": 84.0, "r²SCAN-D4": 72.0, "ωB97M(2)": 74.5}}, "starts_relaxed": {"by the learned potential": 30, "by DFT, until clearly higher": 3}, "in_PBE0-D3(BJ)": {"bonds_to_the_centre": [{"ligand": "Br", "count": 1, "distances_Å": {"W–Br": 2.409}, "bond_order": 1.02, "relaxed_force_constant_N_per_m": 219, "ligand's_intrinsic_charge_e": -0.39}], "centre's_charge_e": {"intrinsic": 0.39, "Bader": 0.54}, "centre's_intrinsic_spin_population": 4.94, "dipole_moment_D": 3.19, "highest_filled_level_eV": -5.95, "orbital_gap_eV": 3.27, "zero_point_energy_kJ_per_mol": 1.5, "entropy_at_298_K_J_per_mol_K": 278, "strongest_harmonic_infrared_bands_[cm⁻¹,km/mol]": [[258, 16]], "atoms_Å": "W 0.000 0.000 0.000; Br -2.379 -0.077 -0.369"}}, {"species": "W", "name": "tungsten atom", "formula": "W", "spin": "septet", "⟨S²⟩_in_ωB97M-V": 12.004, "spins_tried": ["singlet", "triplet", "quintet", "septet"], "electronic_energies_of_other_low_spins_over_this_one_kJ_per_mol": {"quintet": {"ωB97M-V": 12.2, "PBE0-D3(BJ)": 60.3, "r²SCAN-D4": 61.1, "ωB97M(2)": 24.8}}, "in_PBE0-D3(BJ)": {"centre's_intrinsic_spin_population": 6.0, "dipole_moment_D": 0.0, "highest_filled_level_eV": -5.27, "orbital_gap_eV": 3.72, "zero_point_energy_kJ_per_mol": 0.0, "entropy_at_298_K_J_per_mol_K": 190, "atoms_Å": "W 0.000 0.000 0.000"}}, {"species": "Br", "name": "bromine atom", "formula": "Br", "smiles": "[Br]", "spin": "doublet", "⟨S²⟩_in_ωB97M-V": 0.752}], "notes_on_the_results": {"doubts": ["In ωB97M-V the quintet of W is only 12 kJ/mol higher, which is too little to be sure of its spin."]}, "run_times": ["search over shapes, conformers and spins, with the learned potential OrbMol-v2 (2 atoms): 12 s on 4 vCPUs (AMD EPYC).", "PBE0-D3(BJ) relaxations and vibrations, in the DFT code, 3 runs (1 to 2 atoms): 7 to 397 s each on 4 vCPUs (AMD EPYC, Intel Xeon).", "single points in four functionals, with PBE0's charges and bond orders, in the DFT code, 5 runs (1 to 2 atoms): 12 to 235 s each on 4 vCPUs (AMD EPYC, Intel Xeon).", "PBE0 single points without and with spin–orbit coupling, in the DFT code, 3 runs (1 to 2 atoms): 3 to 28 s each on 4 vCPUs (AMD EPYC).", "CCSD(T) in a triple-zeta basis, and MP2 in a quadruple-zeta one, in the DFT code (2 atoms): 39 s on 8 vCPUs (AMD EPYC).", "CCSD(T) in a triple-zeta basis, and MP2 in a quadruple-zeta one, in the DFT code, 2 runs (1 atoms): 4 to 14 s each on 4 vCPUs (AMD EPYC).", "PBE0-D3(BJ) single points of the two unrelaxed fragments, in the DFT code (1 atoms): 8 s on 4 vCPUs (AMD EPYC)."]}